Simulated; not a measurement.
{"formula": "Na4CoAuO5", "space_group": "Cmcm", "property": "magnetic ground state among collinear orders", "method": {"name": "r²SCAN+U (U = 2.3 eV on Co)", "program": "dft", "known_error": "On oxides and halides with a U in our tests, it told rightly whether a magnet has a net moment or is an antiferromagnet in 158 of 184, missed measured ordered moments by 0.3 μB on average, and gave an order to 10 of 11 that really have none. Its competing phases and elements may have used one too. Put on one zero, their energies agreed within 0.13 meV per atom in nine of ten, but about one magnetic run in fifty ended in another state."}, "notes": ["The moments are spins alone, and a site's is that within a sphere whose radius is about 0.4 of its atom's shortest bond.", "A label such as O1 counts that element's sites, in the structure's order.", "The values with spin–orbit coupling rest on a further run, with no atom moved and the spins started along c. All the others leave it out.", "In our tests on oxides, the gap in r²SCAN with a U missed measured ones by 0.5 eV on average, and was about as often too wide as too narrow."], "caution": "Some of these results are doubtful; see the notes after them.", "structure": {"cell": {"a": 9.44, "b": 5.772, "c": 10.445}, "sites": [["Na", "8e", 0.3298, 0, 0], ["Na", "8g", 0.1857, 0.1741, 0.25], ["Co", "4c", 0, 0.7287, 0.25], ["Au", "4a", 0, 0, 0], ["O", "4c", 0, 0.4256, 0.25], ["O", "16h", 0.1399, 0.1529, 0.6169]], "relaxed_in": "r²SCAN+U (U = 2.3 eV on Co)", "starting_structure": "a measured one from the Crystallography Open Database"}, "values": {"magnetic_order": "antiferromagnetic", "kind_of_order_is_decided_in_this_method": true, "net_moment_μB_per_formula_unit": 0.0, "site_moments_μB": {"Co": [2.75, -2.75], "O1": [0.38, -0.38], "O2": [0.11, -0.11]}, "with_spin_orbit": {"sizes_of_spin_moments_μB": {"Co": 2.74, "O": {"from": 0.11, "to": 0.38}}}, "without_it_on_the_same_k_points": {"sizes_of_spin_moments_μB": {"Co": 2.75, "O": {"from": 0.11, "to": 0.38}}}, "list_of_orders": [{"order": "spins opposed in all of the Co–Co pairs at 5.53 Å and all at 5.85 Å", "energy_meV_per_magnetic_atom": -3.4}, {"order": "the ground state's order (spins opposed in none of the Co–Co pairs at 5.53 Å and all at 5.85 Å)", "energy_meV_per_magnetic_atom": -3.3}, {"order": "spins opposed in all of the Co–Co pairs at 5.53 Å and half at 5.85 Å", "energy_meV_per_magnetic_atom": -2.6}, {"order": "spins opposed in half of the Co–Co pairs at 5.53 Å and none at 5.85 Å", "energy_meV_per_magnetic_atom": -2.6}, {"order": "parallel spins", "energy_meV_per_magnetic_atom": 0}]}, "ground_state": {"method": "r²SCAN+U", "program": "dft", "energy_above_hull_meV_per_atom": 12}, "notes_on_the_results": {"notes": ["By their coarse meshes of k-points, the list's energies can be several meV off.", "Spins are parallel out to 5.77 Å, and opposed in all of the Co–Co pairs at 5.85 Å and in all at 6.09 Å. The spins form alternating (001) layers, 5.2 Å apart.", "This is the lowest state found from ten collinear starts. The list's distances and energies, per Co, are from rougher runs with fewer k-points, on the structure relaxed from parallel spins. With the full k-points, and relaxed only where that promised a gain, this state lies 3.3 meV per Co below parallel spins. Relaxing this order promised next to no gain, so its structure is the one to which the parallel start relaxed. The order that is lowest in the list has no final run to set against this one, so the pattern of the opposed spins is in doubt. The list leaves out further states, from −1.9 up.", "The electrons with a U may settle in several states, and this is the lowest that a search found in this cell."]}}